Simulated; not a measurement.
{"material": "amorphous Sn₆₅Zn₂₂W₁₃ oxide", "nominal_atomic_percent": {"O": 65.64, "Sn": 22.34, "W": 4.47, "Zn": 7.56}, "how_its_cells_were_made": "The learned potential PET-MAD-S 1.6 cooled 6 melts of about 100 atoms (starting temperature 3400 to 3700 K) at 74 to 80 K/ps, with its pressure corrected to DFT's, to 45% of their starting temperature, and then to 300 K in a few ps. VASP, in r²SCAN+rVV10 without spin, then relaxed each glass's atoms and volume at 0 K. Springs kept the hot anions from pairing. So fast a quench leaves more disorder than a real glass has, and the composition may really crystallise or unmix.", "cell": "Number 6 of 6. One cell's values scatter about the glass's.", "atoms_in_the_cell": {"O": 66, "Sn": 22, "W": 5, "Zn": 7}, "structure": {"method": "A learned potential's quench, last relaxed in r²SCAN+rVV10 by our DFT code.", "cubic_cell_side_angstrom": 10.876, "positions_angstrom": {"O": [[7.81, 2.11, 9.3], [9.89, 8.39, 10.46], [8.52, 10.1, 5.98], [2.19, 6.16, 9.93], [3.41, 4.66, 4.34], [10.18, 2.19, 4.53], [7.14, 7.41, 10.74], [5.77, 8.96, 1.42], [8.91, 0.06, 3.45], [7.42, 0.13, 0.8], [8.85, 8.5, 2.27], [10.45, 4.38, 6.32], [8.41, 5.63, 5.24], [6.88, 6.1, 2.87], [1.73, 3.44, 8.19], [5.0, 6.3, 9.99], [9.85, 7.64, 5.37], [7.65, 1.63, 5.13], [3.9, 3.95, 9.84], [9.72, 5.74, 2.81], [3.97, 7.2, 1.04], [1.31, 9.37, 9.18], [10.72, 5.91, 0.21], [4.11, 9.16, 9.88], [9.47, 4.22, 8.68], [5.83, 3.75, 4.78], [5.06, 1.12, 9.46], [5.3, 6.38, 5.65], [1.72, 6.8, 5.52], [4.24, 1.38, 1.22], [0.83, 8.54, 3.22], [1.78, 3.91, 0.85], [10.36, 3.31, 1.36], [1.78, 1.48, 2.43], [6.79, 4.68, 8.33], [4.44, 3.31, 7.42], [3.51, 0.64, 7.57], [9.35, 1.63, 6.88], [4.88, 8.87, 6.8], [0.09, 0.05, 0.57], [6.07, 0.32, 3.43], [2.12, 9.06, 6.5], [3.42, 6.07, 7.46], [6.35, 3.39, 10.78], [0.26, 6.65, 8.08], [8.22, 7.2, 7.88], [0.56, 4.2, 3.62], [3.21, 9.84, 1.75], [8.27, 4.81, 0.21], [1.36, 8.38, 0.72], [6.39, 2.47, 2.12], [4.85, 4.84, 1.92], [2.94, 10.5, 4.49], [0.21, 10.58, 5.25], [7.03, 8.61, 4.15], [4.53, 1.84, 4.24], [9.03, 10.26, 8.77], [2.13, 2.23, 5.6], [6.39, 9.17, 9.36], [10.59, 1.98, 9.71], [1.82, 5.99, 2.13], [3.76, 7.45, 3.83], [0.83, 0.83, 7.67], [6.34, 0.11, 7.06], [2.24, 1.12, 10.22], [7.98, 3.53, 3.33]], "Sn": [[8.44, 7.17, 3.78], [3.59, 0.55, 2.86], [4.98, 10.26, 8.29], [6.9, 4.43, 1.65], [5.98, 1.41, 0.35], [10.84, 10.83, 9.37], [9.57, 6.19, 6.9], [3.32, 2.21, 8.91], [8.28, 8.47, 9.38], [10.77, 2.73, 7.78], [7.34, 9.88, 2.49], [3.63, 7.52, 6.02], [0.91, 1.95, 0.65], [2.57, 8.05, 2.29], [5.05, 5.8, 3.79], [0.74, 7.53, 9.89], [3.89, 3.21, 5.53], [0.72, 8.53, 5.17], [4.84, 5.09, 8.41], [2.11, 0.23, 6.2], [3.35, 5.28, 0.47], [9.55, 4.11, 4.44]], "W": [[9.38, 0.51, 5.13], [7.89, 3.86, 9.52], [5.42, 8.05, 10.79], [6.46, 2.18, 3.93], [0.19, 4.97, 1.64]], "Zn": [[1.76, 5.56, 4.16], [1.14, 2.37, 3.93], [10.54, 9.18, 1.5], [1.74, 5.36, 8.17], [7.91, 0.73, 7.87], [6.52, 9.5, 5.79], [2.52, 10.02, 10.78]]}}, "density": {"method": "The volume that VASP's r²SCAN+rVV10 gave after the learned potential's quench.", "known_error": "It was 4% from the measured density (root mean square) in 45 oxide glasses and dense films.", "g_per_cm3": 6.51}, "thermal_conductivity": {"method": "Calculated by the harmonic theory of Allen and Feldman, in r²SCAN+rVV10 without spin, by our plane-wave PAW DFT code. That relaxed the cell's atoms again at its volume, to 0.003 eV/Å, and found its force constants by perturbation theory, at 500 eV and Γ. They were interpolated to 4×4×4 wavevectors, with the long-ranged forces of the Born charges. A mode's diffusivity sums its couplings to the others by the heat flux, and we gave that sum's delta function a Gaussian's standard deviation of 1.1 meV, which is four spacings of the lower half of the modes. The modes have Bose–Einstein statistics, and the structure is frozen at every temperature. Anharmonicity, the long free paths of sound waves, any electrons' heat and a film's interfaces are left out.", "known_error": "It usually reads low, and it failed its check on films. For about 55 bulk oxide glasses at room temperature, it gave a median 0.8 of the measured value, and 0.65 to 1.1 for eight in ten. About a quarter of those were measured as diffusivities, which we multiplied by our own heat capacities. For 19 oxide and nitride films the median was 0.8 too, but that range was 0.5 to 1.6, and it predicted the changes between one laboratory's films no better than assuming none. In–Zn and In–Ga–Zn oxides read 0.45 to 0.75, and no oxide of Hf or Zr could be checked. Other temperatures are nearly unchecked, and the cold values can be much lower still, as Si₃N₄'s was at 100 K.", "at_300_k_w_per_m_k": 0.729, "along_x_y_and_z_at_300_k_w_per_m_k": [0.734, 0.734, 0.718], "by_temperature_w_per_m_k": {"100 K": 0.403, "150 K": 0.531, "200 K": 0.62, "250 K": 0.683, "300 K": 0.729, "400 K": 0.786, "500 K": 0.818, "600 K": 0.837}}, "dielectric_response": {"method": "Perturbation theory in r²SCAN+rVV10 by our DFT code, on a shifted 2×2×2 mesh, with the ions' part from the harmonic modes at Γ. One soft mode can dominate that part in a cell.", "known_error": "These weren't themselves checked against measurements. In 356 oxide cells both constants were a median 2% above those of a method in VASP, whose static constant erred by about 25% against measured oxides. That one was 1.6 to 1.8 times too high for five of nine films with much La or Zr, and only 0.4 to 0.6 of the four highest measured constants, those of Nb₂O₅, SrTa₂O₆, LaLuO₃ and a bismuth borate.", "electronic_dielectric_constant": 4.28, "static_dielectric_constant": 14.0, "mean_born_charges_e": {"O": -2.07, "Sn": 4.19, "W": 5.73, "Zn": 2.23}}, "run_times": ["r²SCAN+rVV10 relaxation, perturbation theory with a field and Allen–Feldman sums in our DFT code (100 atoms): 599 s on 16 vCPUs (AMD EPYC)."]}